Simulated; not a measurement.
{"material": "amorphous SiO₂/largely crystalline HfO₂ with an oxide layer of 75% Dy and 25% Y", "family": "dipole layers between amorphous silica and largely crystalline hafnia", "design": {"dopant": "Y", "codopant": "Dy", "share": 75}, "added_cations_1e14_per_cm2": {"Dy": 5.44, "Y": 1.81}, "method": "Learned potentials made this structure. NEP89 quenched the two films, and PET-MAD relaxed them, and then, with every mass set to 25 u, melted the middle of the stack at 5000 K, held it at 3200 K for 4.5 ps, cooled it to 1400 K in 9 ps and then to 100 K, and relaxed it. r²SCAN in our DFT code at 500 eV (PAW, Γ point, dipole correction) then relaxed it for up to 12 steps, towards 0.12 eV/Å. Atoms tagged 0 stayed where the potentials put them, and those tagged 2 moved as one body. The undoped stacks' and crystalline oxides' values were calculated beforehand in our DFT code, with the same PAW files. A threshold shift is the vacuum step of a blank, which is the same stack with a layer of HfO₂, less this stack's. The learned potential is poor for open 4f shells, so it melted Y in place of Dy, and only the DFT relaxation tells the two apart. There Dy is trivalent, with its 4f electrons held in the core, so their levels are left out of the gap.", "check_against_measurements": "This method missed its check: for six elements, differences between mean shifts were 0.32 V off, where 0.25 was allowed and predicting no change gives 0.44. That supports a large change's direction, and not its size. The other quantities are unchecked. Measured with Dy alone, in other stacks: about −0.25 V from a 1 nm cap, of which an unknown share reached the interface (Van Elshocht et al., Journal of Vacuum Science and Technology B 27, 209, 2009). Measured with Y alone, in other stacks: −0.14 V for 0.1 nm of its oxide, and −0.22 V for 0.7 nm (Zheng et al., IEEE Transactions on Electron Devices, 2022).", "limits": "There is no silicon channel, gate metal or fixed charge, and the layer was put at the interface by hand. The potentials have no explicit long-range electrostatics. PET-MAD's energies favour large dipoles more than r²SCAN's do, so it probably exaggerates differences between layers. The slab's free faces can set its gap. The melt's height is fixed by an assumed volume for each oxide, which the added thickness mostly repeats.", "note": "This is one small glass. Its step scatters from glass to glass by 0.6 to 1.2 V, depending on the layer, so only the mean of many is a prediction. A state's shares are as our DFT code divides it among the atoms, and another division would give other shares.", "caution": "Some of these results are doubtful; see the notes after them.", "zero_of_the_shifts": "The blank only adds HfO₂ to HfO₂, which should shift nothing, yet its vacuum step lies 0.26 ± 0.05 V from that of the stack with no layer, for an unknown cause. So the zero of these shifts is unsure by about that much, and those from the blank were mostly more negative than the measured ones.", "threshold_shift_of_all_cells_V": {"mean": -0.321, "standard_error": 0.068, "cells": 128, "mean_from_the_stack_with_no_layer": -0.056}, "r2SCAN": {"vacuum_step_hafnia_less_silica_eV": -1.232, "slab_gap_eV": 4.369, "highest_filled_state_shares": {"Si": 0.02, "O": 0.95, "Hf": 0.02, "Dy": 0.01, "Y": 0.01}, "lowest_empty_state_shares": {"Si": 0.0, "O": 0.5, "Hf": 0.44, "Dy": 0.05, "Y": 0.01}, "threshold_shift_V": -0.789, "largest_force_left_eV_per_angstrom": 0.099, "dopants": {"Dy": {"effective_coordination_number": 4.9, "oxygen_bond_angstrom": 2.252, "share_of_its_oxygens_on_Si": 0.33, "share_of_its_oxygens_on_Hf": 0.62}, "Y": {"effective_coordination_number": 5.16, "oxygen_bond_angstrom": 2.27, "share_of_its_oxygens_on_Si": 0.22, "share_of_its_oxygens_on_Hf": 0.67}}, "Si_O_Si_bridges": 45, "oxygens_on_one_Si": 7, "O_O_bonds": 0}, "structure_from_the_learned_potentials": {"cell_angstrom": [10.5, 10.5, 29.0], "elements": "Si O O Si O O Si O O O O O O O O O O O Si Si O Si O O O O Si Si O O Si O O Si Si O Si O Si Si O O O O Si Si O O O O O O O Si Si O O O Si Si Si O O Si O O O Si O O O Si O Hf Hf O Hf O O O Hf O O Hf O O O O O O Hf Hf Hf O O O O Hf O Hf Hf O O Hf Hf O O Hf O Hf Hf O Hf O Hf O Hf O O O O O Hf O O Hf O O O Hf O O O O O O O O O O O Hf O Hf O Dy O Dy O O Y O O O Dy O Y Dy O Dy O O Dy O", "tags": "11011001011100100110111101100100010001010000011110010010001101101000101011122212211221222112121122221112122112222112111122112212112121122122111211111111111111111111", "positions_angstrom": [[4.119, 9.806, 11.387], [3.606, 6.83, 9.604], [6.627, 9.704, 5.348], [9.063, 2.137, 11.532], [7.872, 9.656, 12.636], [6.718, 4.893, 7.542], [4.509, 2.993, 8.256], [5.887, 2.91, 9.096], [7.6, 8.615, 7.64], [9.954, 0.81, 11.614], [5.322, 5.872, 11.362], [7.082, 9.9, 10.01], [5.556, 5.339, 5.205], [1.045, 4.351, 5.866], [4.149, 9.77, 9.789], [8.348, 3.036, 8.206], [1.243, 9.675, 5.479], [7.408, 4.729, 10.134], [1.13, 6.017, 11.066], [0.204, 8.68, 6.256], [4.09, 8.228, 11.858], [7.046, 10.469, 11.524], [2.837, 0.042, 11.998], [0.933, 7.283, 10.062], [4.457, 6.346, 7.325], [7.747, 6.094, 12.327], [4.003, 6.755, 11.15], [7.862, 9.688, 6.425], [9.864, 2.401, 6.169], [1.211, 4.635, 10.272], [4.021, 10.445, 8.365], [7.293, 3.114, 5.757], [2.915, 6.08, 5.232], [0.744, 3.144, 9.828], [3.371, 5.82, 8.388], [4.822, 3.277, 6.676], [7.117, 3.914, 8.786], [9.695, 3.024, 10.339], [1.555, 5.878, 6.122], [6.925, 6.048, 10.976], [3.652, 4.265, 8.805], [3.831, 10.454, 5.245], [1.917, 5.953, 7.703], [3.85, 1.557, 8.454], [6.113, 4.17, 6.204], [1.182, 0.674, 11.542], [6.963, 7.293, 9.922], [8.926, 3.049, 12.88], [5.462, 0.021, 11.956], [1.891, 1.73, 6.098], [5.171, 9.845, 7.383], [1.583, 1.976, 10.569], [8.015, 0.734, 6.914], [0.844, 2.901, 6.602], [9.055, 9.398, 13.795], [9.223, 9.119, 5.747], [2.683, 10.059, 7.53], [0.941, 3.118, 8.216], [0.307, 8.713, 9.518], [7.717, 8.581, 9.283], [2.395, 0.167, 6.043], [0.218, 6.067, 12.362], [10.392, 8.719, 13.196], [8.362, 2.306, 6.735], [1.039, 9.868, 10.392], [4.749, 7.971, 5.326], [0.517, 7.113, 5.864], [4.431, 6.442, 5.711], [9.23, 8.557, 9.815], [0.293, 8.938, 7.863], [7.479, 1.578, 11.48], [5.069, 9.499, 5.784], [1.623, 6.456, 15.007], [3.658, 0.721, 18.542], [8.813, 0.485, 18.293], [3.676, 9.147, 21.975], [4.793, 7.399, 22.264], [6.158, 0.396, 23.737], [3.548, 4.814, 16.534], [3.674, 5.652, 21.976], [4.791, 0.398, 22.262], [9.649, 9.2, 17.962], [0.382, 5.035, 17.663], [7.456, 9.141, 23.365], [3.676, 2.15, 21.974], [10.351, 7.313, 20.116], [8.926, 5.645, 21.976], [6.202, 2.142, 21.778], [8.601, 0.392, 23.787], [7.685, 2.699, 15.482], [0.818, 5.623, 19.562], [2.208, 9.146, 23.369], [1.465, 4.729, 15.922], [3.352, 3.9, 23.788], [0.011, 3.856, 20.12], [5.037, 3.828, 20.144], [8.6, 3.89, 23.786], [4.79, 3.9, 22.262], [8.605, 7.394, 23.793], [7.453, 2.141, 23.363], [6.369, 1.487, 16.387], [4.716, 9.419, 18.241], [5.111, 7.38, 20.221], [2.205, 2.148, 23.364], [5.554, 5.618, 16.009], [0.909, 3.898, 23.738], [8.927, 9.141, 21.975], [0.652, 9.027, 19.337], [5.523, 5.314, 18.067], [10.045, 7.393, 22.267], [10.041, 3.893, 22.263], [0.956, 9.137, 21.785], [7.456, 5.642, 23.365], [1.871, 8.098, 18.186], [6.036, 9.161, 19.678], [3.357, 7.4, 23.795], [0.82, 2.019, 19.567], [7.608, 5.79, 16.416], [2.713, 5.433, 19.367], [1.953, 0.194, 19.421], [6.204, 9.14, 21.781], [6.164, 7.394, 23.738], [3.844, 4.167, 18.468], [10.047, 0.422, 20.056], [6.159, 3.896, 23.736], [2.205, 5.648, 23.368], [2.58, 2.588, 18.731], [0.952, 2.142, 21.78], [10.198, 1.975, 17.895], [6.499, 2.38, 19.662], [6.203, 5.643, 21.78], [7.368, 0.347, 19.677], [0.953, 5.642, 21.782], [5.392, 7.551, 16.043], [7.641, 2.212, 17.938], [3.351, 0.399, 23.787], [8.925, 2.141, 21.972], [1.748, 2.836, 15.276], [0.914, 7.393, 23.743], [0.91, 0.398, 23.738], [4.933, 0.559, 20.172], [6.5, 5.89, 19.682], [7.288, 7.64, 18.94], [10.041, 0.392, 22.263], [3.313, 0.36, 16.642], [1.822, 7.881, 13.405], [5.294, 1.613, 14.684], [10.229, 2.163, 14.477], [2.847, 9.258, 14.639], [7.28, 10.295, 16.904], [3.025, 0.971, 14.519], [9.997, 4.401, 15.236], [5.14, 2.226, 17.962], [2.631, 6.198, 11.847], [8.797, 4.026, 17.193], [1.237, 1.254, 13.15], [3.388, 8.552, 16.62], [7.665, 8.08, 16.72], [8.496, 8.124, 14.729], [9.205, 6.137, 13.85], [5.795, 4.713, 14.314], [9.252, 0.236, 14.66], [6.682, 3.003, 13.56], [7.603, 4.178, 19.525]]}, "structure_after_r2SCAN": {"cell_angstrom": [10.5, 10.5, 29.0], "elements": "Si O O Si O O Si O O O O O O O O O O O Si Si O Si O O O O Si Si O O Si O O Si Si O Si O Si Si O O O O Si Si O O O O O O O Si Si O O O Si Si Si O O Si O O O Si O O O Si O Hf Hf O Hf O O O Hf O O Hf O O O O O O Hf Hf Hf O O O O Hf O Hf Hf O O Hf Hf O O Hf O Hf Hf O Hf O Hf O Hf O O O O O Hf O O Hf O O O Hf O O O O O O O O O O O Hf O Hf O Dy O Dy O O Y O O O Dy O Y Dy O Dy O O Dy O", "tags": "11011001011100100110111101100100010001010000011110010010001101101000101011122212211221222112121122221112122112222112111122112212112121122122111211111111111111111111", "positions_angstrom": [[4.051, 9.888, 11.367], [3.587, 6.845, 9.6], [6.627, 9.704, 5.348], [9.001, 2.202, 11.4], [7.759, 9.856, 12.52], [6.718, 4.893, 7.542], [4.509, 2.993, 8.256], [5.886, 2.912, 9.091], [7.6, 8.615, 7.64], [9.852, 0.846, 11.338], [5.257, 5.937, 11.361], [7.003, 9.945, 9.913], [5.556, 5.339, 5.205], [1.045, 4.351, 5.866], [4.077, 9.751, 9.776], [8.348, 3.036, 8.206], [1.243, 9.675, 5.479], [7.347, 4.748, 10.135], [1.09, 6.051, 10.976], [0.204, 8.68, 6.256], [4.012, 8.309, 11.856], [6.952, 10.632, 11.38], [2.773, 0.14, 11.978], [0.932, 7.289, 9.936], [4.457, 6.346, 7.325], [7.586, 5.857, 12.436], [3.936, 6.821, 11.158], [7.862, 9.688, 6.425], [9.864, 2.401, 6.169], [1.328, 4.658, 10.234], [4.021, 10.445, 8.365], [7.293, 3.114, 5.757], [2.915, 6.08, 5.232], [0.756, 3.202, 9.812], [3.371, 5.82, 8.388], [4.822, 3.277, 6.676], [7.117, 3.914, 8.786], [9.71, 3.18, 10.316], [1.555, 5.878, 6.122], [6.878, 6.043, 11.018], [3.652, 4.265, 8.805], [3.831, 10.454, 5.245], [1.917, 5.953, 7.703], [3.85, 1.557, 8.454], [6.113, 4.17, 6.204], [1.058, 0.717, 11.461], [7.014, 7.331, 10.028], [8.859, 3.029, 12.779], [5.385, 0.152, 11.852], [1.891, 1.73, 6.098], [5.171, 9.845, 7.383], [1.561, 1.99, 10.515], [8.015, 0.734, 6.914], [0.844, 2.901, 6.602], [8.899, 9.571, 13.68], [9.223, 9.119, 5.747], [2.683, 10.059, 7.53], [0.941, 3.118, 8.216], [0.286, 8.722, 9.497], [7.7, 8.612, 9.289], [2.395, 0.167, 6.043], [0.008, 6.129, 12.099], [10.178, 8.802, 13.05], [8.362, 2.306, 6.735], [1.04, 9.815, 10.44], [4.749, 7.971, 5.326], [0.517, 7.113, 5.864], [4.431, 6.442, 5.711], [9.212, 8.632, 9.818], [0.293, 8.938, 7.863], [7.409, 1.713, 11.241], [5.069, 9.499, 5.784], [1.109, 6.664, 14.627], [3.376, 1.142, 18.276], [8.518, 0.889, 18.039], [3.377, 9.581, 21.709], [4.494, 7.833, 21.997], [5.859, 0.83, 23.47], [3.23, 5.337, 16.331], [3.375, 6.087, 21.709], [4.492, 0.832, 21.995], [9.359, 9.607, 17.719], [0.166, 5.404, 17.41], [7.158, 9.576, 23.098], [3.377, 2.584, 21.707], [10.037, 7.737, 19.863], [8.627, 6.079, 21.709], [5.903, 2.576, 21.511], [8.302, 0.826, 23.52], [7.506, 3.023, 15.255], [0.559, 6.075, 19.287], [1.909, 9.58, 23.102], [1.234, 5.011, 15.672], [3.053, 4.334, 23.521], [-0.278, 4.291, 19.827], [4.734, 4.244, 19.886], [8.302, 4.324, 23.519], [4.492, 4.335, 21.995], [8.307, 7.828, 23.526], [7.154, 2.575, 23.096], [6.098, 1.892, 16.119], [4.419, 9.82, 18.038], [4.827, 7.798, 19.955], [1.906, 2.582, 23.097], [5.336, 6.018, 15.83], [0.61, 4.332, 23.471], [8.628, 9.576, 21.708], [0.354, 9.436, 19.093], [5.236, 5.702, 17.846], [9.746, 7.828, 22.001], [9.742, 4.327, 21.996], [0.657, 9.571, 21.518], [7.157, 6.077, 23.098], [1.548, 8.402, 18.001], [5.771, 9.57, 19.433], [3.058, 7.834, 23.528], [0.524, 2.455, 19.282], [7.357, 6.138, 16.262], [2.449, 5.827, 19.185], [1.65, 0.606, 19.112], [5.905, 9.574, 21.514], [5.865, 7.828, 23.471], [3.542, 4.587, 18.231], [9.749, 0.874, 19.785], [5.86, 4.331, 23.469], [1.906, 6.083, 23.101], [2.288, 2.996, 18.453], [0.653, 2.576, 21.513], [9.932, 2.357, 17.57], [6.192, 2.787, 19.41], [5.904, 6.078, 21.513], [7.085, 0.751, 19.436], [0.655, 6.076, 21.515], [5.193, 7.964, 15.855], [7.357, 2.616, 17.709], [3.052, 0.834, 23.52], [8.626, 2.575, 21.705], [1.601, 3.134, 15.021], [0.615, 7.827, 23.476], [0.611, 0.832, 23.471], [4.638, 1.006, 19.904], [6.228, 6.297, 19.445], [7.02, 8.051, 18.722], [9.742, 0.826, 21.996], [3.111, 0.705, 16.378], [1.681, 8.166, 13.163], [5.142, 1.965, 14.372], [10.058, 2.331, 14.457], [2.631, 9.446, 14.509], [6.966, 10.687, 16.673], [2.894, 1.224, 14.275], [9.762, 4.605, 15.067], [4.85, 2.641, 17.685], [2.538, 6.305, 11.844], [8.563, 4.387, 16.99], [1.008, 1.281, 13.056], [3.166, 8.873, 16.492], [7.399, 8.479, 16.512], [8.286, 8.318, 14.568], [9.262, 6.431, 13.777], [5.436, 4.939, 14.248], [9.142, 0.366, 14.585], [6.597, 3.475, 13.332], [7.302, 4.578, 19.308]]}, "notes_on_the_results": {"known_limit": "Where our DFT code holds a lanthanide's 4f shell in the core, it uses pslibrary's PAW files with an added f projector. That projector was set by agreement with VASP, so a repeat in VASP isn't wholly independent. "}, "run_times": ["melt and quench of 2 cells with the learned potential PET-MAD, 64 runs (164 atoms): 2,912 to 4,964 s each on 4 vCPUs (AMD EPYC, Intel Xeon).", "r²SCAN relaxation in our DFT code, 128 runs (164 atoms): 131 to 1,145 s each on 16 vCPUs (AMD EPYC, Intel Xeon).", "HSE06 single point in our DFT code, 4 runs (164 atoms): 548 to 1,209 s each on 16 vCPUs (AMD EPYC, Intel Xeon)."]}